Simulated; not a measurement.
{"formula": "NiCu5Zn6", "space_group": "Immm", "property": "Bader charges", "method": {"name": "r²SCAN, with Bader's analysis of the density", "program": "our DFT code", "known_error": "In our tests on over 100 crystals, our DFT code's and VASP's mean charges of an element differed by 0.01 e in the median, and by about 0.3 e at most, in perchlorates, where our DFT code's match a calculation with all the electrons."}, "notes": ["A Bader charge is not an oxidation state: in a salt it's usually smaller, and in an alloy it also counts how the atoms share the space.", "Our own script averages the atoms' charges, and gives any maximum of the density on a bond between two like atoms of a non-metal or metalloid to those atoms.", "Electrons between the atoms, as in an electride, count as an atom's unless the density has a maximum there."], "values": {"mean_charges_e": {"Ni": -0.3, "Cu": -0.16, "Zn": 0.18}, "mean_basin_volumes_Å3": {"Ni": 12.6, "Cu": 12.5, "Zn": 12.0}}, "structure": {"cell": {"a": 4.13, "b": 5.756, "c": 12.41}, "sites": [["Ni", "2a", 0, 0, 0], ["Cu", "2d", 0.5, 0, 0.5], ["Cu", "4i", 0, 0, 0.3331], ["Cu", "4j", 0.5, 0, 0.169], ["Zn", "4h", 0, 0.2563, 0.5], ["Zn", "8l", 0, 0.2469, 0.1641]], "relaxed_in": "r²SCAN", "starting_structure": "a calculated one from the Alexandria database"}, "ground_state": {"method": "r²SCAN", "program": "our DFT code", "energy_above_hull_meV_per_atom": 5, "magnetic_order": "none"}, "run_times": {"this_property": ["Our DFT code, r²SCAN single point with Bader charges (12 atoms, 648 k-points): 20 s on 16 vCPUs (AMD EPYC)."]}}